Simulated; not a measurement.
{"formula": "Na2TaNbSe4", "space_group": "P-6m2", "property": "spin–orbit splittings at the band edges", "method": {"name": "r²SCAN with spin–orbit coupling", "program": "dft", "known_error": "In our tests on 11 semiconductors with no atom heavier than tellurium, r²SCAN's split-off energies were typically 5% under the measured ones (in Carrier and Wei, arXiv:cond-mat/0403409), while its gaps are usually too narrow, and its spin splittings have had only one test against measurement (Sakano et al., arXiv:1205.3005)."}, "notes": ["The bands, and so the gap, were made self-consistent with spin–orbit coupling, with no atom moved.", "Coordinates of k are in the reciprocal axes of the conventional cell."], "structure": {"cell": {"a": 3.552, "c": 14.859}, "sites": [["Na", "2g", 0, 0, 0.2499], ["Ta", "1a", 0, 0, 0], ["Nb", "1b", 0, 0, 0.5], ["Se", "2h", "1/3", "2/3", 0.1101], ["Se", "2i", "2/3", "1/3", 0.3894]], "relaxed_in": "r²SCAN", "starting_structure": "a calculated one from the Open Quantum Materials Database"}, "values": {"r²SCAN_gap_without_the_coupling_eV": 0.66, "r²SCAN_gap_with_the_coupling_eV": 0.58, "valence_top_at": "H", "conduction_bottom_at": "near k = (0.16, 0.16, 0)", "valence_spin_splitting_meV": 350, "conduction_spin_splitting_meV": 14}, "ground_state": {"method": "r²SCAN", "program": "dft", "energy_above_hull_meV_per_atom": 0, "magnetic_order": "none"}, "notes_on_the_results": {"notes": ["Without the coupling, neither edge is a threefold level that lies clear of the other bands, so no split-off energy is given.", "Spins at the valence edge: the band's two branches lie 355 meV apart, with their spins along [0 0 1]. The edge is a valley away from the k-points at which time reversal makes them meet, so it has no linear coefficient.", "Spins at the conduction edge: the band's two branches lie 14 meV apart, with their spins along [0 0 1]. The edge is a valley away from the k-points at which time reversal makes them meet, so it has no linear coefficient.", "The remaining notes are on the crystal's structure and ground state.", "At its size, the gap in r²SCAN is typically 20 to 40% too narrow, by our tests, and can be under half the real one."]}, "run_times": {"this_property": ["r²SCAN+SOC single point with band energies (8 atoms, 128 k-points, with a search for the band edges over many further k-points): 10 s on 16 vCPUs (AMD EPYC)."]}}